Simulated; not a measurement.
{"formula": "Sr2Cu3AgSn4", "space_group": "P-4m2", "property": "optical response and colour of a metal", "method": {"name": "r²SCAN", "program": "dft", "known_error": "In our tests on 21 metals, its reflectance near 633 nm missed the measured one by 4 percentage points in the median, but by 19 to 28 in copper, TiN and AuAl₂, and in an earlier test by 38 in VN."}, "notes": ["The spectrum is that of independent particles, without local fields or spin–orbit coupling. The free electrons' damping isn't calculated, but taken as 0.1 eV. The transitions between bands are smeared by 0.1 eV, and their lifetimes, which would smooth peaks and dips, are left out.", "A reflectance is a flat surface's at normal incidence, and the colour is that of its mirror reflection in daylight. They and ε are means over polarisations. The film is free-standing and has that mean ε, and the sunlight is AM1.5G. The sphere is far smaller than the wavelength, and a value for a range is a mean over photon energy. The dip is the lowest clear local minimum from 390 to 750 nm, and its place is only rough.", "r²SCAN puts the filled d bands of Cu too high, so any transitions from them begin too low, in a true metal by some tenths of an eV.", "The lowest plasmon is taken as the first energy at which ε₁ rises through zero with an ε₂ under 2, or under 5 if that zero is sharp. The strongest peak of energy loss can lie far higher. Over 8 eV ε₁ often grazes zero, so the plasmon can be many eV wide, and another zero could have counted. Its energy hasn't been tested against measurement."], "structure": {"cell": {"a": 4.573, "c": 10.933}, "sites": [["Sr", "2g", 0, 0.5, 0.2452], ["Cu", "1a", 0, 0, 0], ["Cu", "2g", 0, 0.5, 0.6293], ["Ag", "1b", 0.5, 0.5, 0], ["Sn", "1c", 0.5, 0.5, 0.5], ["Sn", "1d", 0, 0, 0.5], ["Sn", "2g", 0, 0.5, 0.8661]], "relaxed_in": "r²SCAN", "starting_structure": "a calculated one from the Alexandria database"}, "values": {"unscreened_plasma_energy_of_free_electrons_eV": 5.56, "least_unscreened_plasma_energy_over_polarisations_eV": 4.84, "polarisation_of_plasmon_and_onset": "across c", "lowest_plasmon_eV": 11.8, "interband_onset_eV": null, "reflectance_percent": {"450 nm": 42, "550 nm": 46, "633 nm": 64, "650 nm": 66}, "permittivity_at_633_nm": {"ε1": -7.9, "ε2": 8.1}, "dip_in_reflectance": {"wavelength_nm": 490, "reflectance_percent": 30}, "interband_ε2": {"0.5 eV": 51, "0.75 eV": 31, "1 eV": 18, "1.25 eV": 24, "1.5 eV": 15, "2 eV": 7.3, "3 eV": 11, "5 eV": 5.4}, "plasmonic_quality_−ε1/ε2_at_633_nm": 0.97, "colour_CIELAB": {"L*": 74, "a*": 15, "b*": 9, "C*": 18}, "sunlight_absorbed_by_an_opaque_piece_percent": 36, "daylight_through_a_10_nm_film_percent": 50, "width_of_hyperbolic_range_eV": 0.0, "absorption_of_a_small_sphere_in_water_um2_per_um3": {"400 to 700 nm": 25, "700 to 1350 nm": 5.5}, "mean_interband_ε2_from_800_to_2500_nm": 26}, "ground_state": {"method": "r²SCAN", "program": "dft", "energy_above_hull_meV_per_atom": 28, "magnetic_order": "none"}, "notes_on_the_results": {"notes": ["The free electrons' plasma energy is 5.56 eV (5.9 across c and 4.8 along c). The plasmon is given for light polarised across c, where the crystal conducts best. That polarisation's ε₁ first rises through zero at 2.45 eV, but with an ε₂ of 6.3 that is too damped to count as a plasmon. The lowest zero that is sharp, or has little loss, is the plasmon at 11.80 eV.", "Up to 8 eV, the mean ε₂ of the transitions between bands has a local peak of 11 at 2.8 eV. For light polarised across c, the ε₂ of the transitions between bands is already over 1 at 0.3 eV, the lowest energy that is looked at, so no onset is given. A clear window, in which it stays under 1 just above the plasmon, is looked for only where the plasmon lies under 5 eV.", "At 633 nm, depending on the polarisation, it reflects 67% across c and 60% along c, a contrast of 7 points.", "Between 0.5 and 5 eV, a small sphere of it in water absorbs with its most prominent peak at 2.34 eV, where its cross-section for each volume is 34 μm² per μm³ and ε is −2.7 + 6.9i for the polarisation that absorbs most. By 5 eV that cross-section has risen further, to 99. The sphere's plasmon needs ε₁ near −3.5 and a small ε₂.", "From 2.78 eV to 3.56 eV, ε₁ is negative for one polarisation and positive for another, and that is the widest of several such stretches. But to count as hyperbolic it has to be larger in size than ε₂ in both, and no such range is 0.05 eV wide. Within that stretch it comes nearest at 3.20 eV, where ε is −2.2 + 10i across c and 3.5 + 11i along c."]}, "run_times": {"this_property": ["r²SCAN single point with independent-particle optics (10 atoms, 256 k-points, 128-point k-mesh for the optics, 153 bands, k·p interpolation between the k-points): 2.3 min on 4 vCPUs (AMD EPYC)."]}}